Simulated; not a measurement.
{"formula": "Tm5Ir3", "space_group": "P6_3/mcm", "property": "plasma frequency and Fermi velocity", "method": {"name": "r²SCAN", "program": "Our DFT code and BoltzTraP2 26.3.1", "known_error": "In our tests on 28 metals, its plasma frequencies missed the measured ones by 13% in the median and were mostly too high, most of all in the magnets Fe and FeSn, at 1.7 and 2.6 times the measured."}, "notes": ["BoltzTraP2 interpolated the bands from 896 irreducible k-points. The sums over the Fermi surface are at 300 K, without spin–orbit coupling. The plasma frequency is Drude's, unscreened. All electrons are taken to have one mean free path λ, which isn't calculated. Correlations that make electrons heavier are left out.", "The remaining notes are on the crystal's structure and ground state.", "A real form can lie above another if it is made at high pressure or temperature. DFT can also misrank two forms, as r²SCAN puts rutile above anatase, and hcp Co above bcc.", "Tm is calculated as trivalent, with its 4f electrons held in the core, so their moment and levels are left out. Its PAW file is pslibrary's, regenerated with an added f projector that was set by agreement with VASP.", "The ground state's values with spin–orbit coupling are our DFT code's without it, plus the changes that VASP finds in r²SCAN, since our DFT code can't add it with our PAW files that hold 4f electrons in the core."], "structure": {"cell": {"a": 8.172, "c": 6.076}, "sites": [["Tm", "4d", "1/3", "2/3", 0], ["Tm", "6g", 0.2634, 0, 0.25], ["Ir", "6g", 0.6123, 0, 0.25]], "relaxed_in": "r²SCAN", "starting_structure": "a calculated one from the Materials Project"}, "values": {"plasma_frequency_eV": 2.36, "rms_fermi_velocity_1e5_m_per_s": 3.16, "resistivity_times_mean_free_path_1e-16_ohm_m2": 30.8, "lowest_plasma_frequency_eV": 2.31, "highest_plasma_frequency_eV": 2.46, "resistivity_times_mean_free_path_along_best_axis_1e-16_ohm_m2": 27.0, "resistivity_times_mean_free_path_along_worst_axis_1e-16_ohm_m2": 33.1}, "ground_state": {"method": "r²SCAN", "program": "our DFT code", "energy_above_hull_meV_per_atom": 45, "magnetic_order_without_4f_moments": "none"}, "notes_on_the_results": {"notes": ["The plasma frequency is 2.31 eV in the ab plane and 2.46 along c, with a root mean square of 2.36. On their own k-mesh, these sums have 0.47 states per eV and atom at the Fermi level.", "The resistivity times λ is 33.1 × 10⁻¹⁶ Ω m² in the ab plane and 27.0 along c, with a harmonic mean of 30.8.", "The remaining notes are on the crystal's structure and ground state.", "The crystal lies 45 meV per atom above another structure of this formula, one from the Materials Project in space group P4/ncc."]}, "run_times": {"this_property": ["Our DFT code, r²SCAN single point with band energies, 9 runs (16 atoms, 175 k-points): from 14 s (bands at 60 k-points) to 52 s (bands at 896 k-points) on 16 vCPUs (AMD EPYC), summing to 4.8 min.", "BoltzTraP2, band interpolation and Boltzmann transport, 5 runs (16 atoms, 9 bands): from 3 s (35 irreducible k-points) to 10 s (896 irreducible k-points) on 4 vCPUs (AMD EPYC), summing to 23 s.", "Together these used 79 vCPU-minutes."]}}